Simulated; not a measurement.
{"formula": "Sm3Zn11", "space_group": "Immm", "property": "relaxed structure and formation energy", "method": {"name": "r²SCAN", "program": "our DFT code", "known_error": "On compounds of trivalent lanthanides with 4f in the core in our tests, it missed measured volumes by 1.5% and five formation enthalpies by 0.1 eV per atom on average. Its competing phases and elements may have used one too. Put on one zero, their energies agreed within 0.13 meV per atom in nine of ten, but about one magnetic run in fifty ended in another state."}, "notes": ["A learned potential took the relaxation's first steps, and DFT finished it. No distortion of lower symmetry was looked for, except any that an order of spins or orbitals brings, so the crystal may be unstable against one.", "The hull is built from a list of measured and predicted phases of these elements, in the same method. Most of those were relaxed by a learned potential and then loosely by DFT, which in a few left the potential's cell as it was.", "The states at the Fermi level are averaged over about 0.1 eV.", "A label such as Sm1 counts that element's sites, in the structure's order.", "The formation energy is relative to rhombohedral Sm and hcp Zn.", "Our list of phases has no other structure of this formula, so none was compared.", "Sm is calculated as trivalent, with its 4f electrons held in the core, so their moment and levels are left out. Its PAW file is pslibrary's, regenerated with an added f projector that was set by agreement with VASP.", "Holding 4f in the core leaves false steps in formation energy from one lanthanide to the next. The energy above the hull mostly cancels these steps. A frozen 4f shell overstates the lanthanides' contraction. In our r²SCAN tests against measured cells, insulators' volumes were typically 2% too large with Pr or Nd and 1 to 2% too small with Dy to Tm, against 0.5% too large with Y, La or Lu."], "values": {"formation_energy_eV_per_atom": -0.382, "energy_above_hull_meV_per_atom": 1, "band_gap_eV": 0.0, "states_at_fermi_level_per_eV_per_atom": 0.44, "unenhanced_sommerfeld_coefficient_mJ_per_K2_per_mol_of_atoms": 1.03, "density_g_per_cm3": 7.73, "volume_Å3_per_atom": 17.96, "magnetic_order_without_4f_moments": "none", "dimensions_of_bonding": 3, "is_polar": false, "nearest_neighbours_Å": {"Zn–Zn": 2.47, "Sm–Zn": 3.03}, "neighbours": {"Sm1": "16 Zn (4 at 3.07, 8 at 3.24 and 4 at 3.54 Å) and 2 Sm at 3.85 Å", "Sm2": "16 Zn at 3.03 to 3.47 Å and 1 Sm at 3.85 Å", "Zn1": "8 Zn (4 at 2.64 and 4 at 2.72 Å) and 4 Sm at 3.47 Å", "Zn2": "9 Zn at 2.56 to 3.20 Å and 4 Sm (2 at 3.12 and 2 at 3.54 Å)", "Zn3": "6 Zn at 2.53 to 2.87 Å and 4 Sm (2 at 3.03, 1 at 3.07 and 1 at 3.20 Å)", "Zn4": "5 Zn at 2.47 to 2.75 Å and 5 Sm (2 at 3.10, 1 at 3.21 and 2 at 3.24 Å)"}, "lowest_mixture_of_other_formulas": [{"formula": "SmZn4", "space_group": "Cmcm", "share_of_atoms": 0.714, "formation_energy_eV_per_atom": -0.377, "structure_is_by_analogy": true}, {"formula": "SmZn3", "space_group": "Pnma", "share_of_atoms": 0.286, "formation_energy_eV_per_atom": -0.399, "structure_is_from": "the Materials Project"}], "energy_above_that_mixture_meV_per_atom": 1}, "structure": {"cell": {"a": 4.393, "b": 8.758, "c": 13.071}, "sites": [["Sm", "2a", 0, 0, 0], ["Sm", "4i", 0, 0, 0.2946], ["Zn", "2d", 0.5, 0, 0.5], ["Zn", "4h", 0, 0.1826, 0.5], ["Zn", "8l", 0, 0.2824, 0.1398], ["Zn", "8l", 0, 0.3592, 0.3438]], "relaxed_in": "r²SCAN", "before_relaxation": {"source": "a calculated one from the Materials Project", "space_group": "Immm", "cell": {"a": 4.442, "b": 8.981, "c": 13.071}, "sites": [["Sm", "2a", 0, 0, 0], ["Sm", "4i", 0, 0, 0.3], ["Zn", "2d", 0.5, 0, 0.5], ["Zn", "4h", 0, 0.1923, 0.5], ["Zn", "8l", 0, 0.2785, 0.1384], ["Zn", "8l", 0, 0.3612, 0.3394]]}}, "notes_on_the_results": {"notes": ["No lower state came from starting with parallel spins."]}, "run_times": {"relaxation_and_ground_state": ["The learned potential PET-OMat, first guess at the structure, which DFT may not use (14 atoms): 16 s on 4 vCPUs (AMD EPYC).", "Our DFT code, r²SCAN single point, 4 runs (14 atoms): from 10 s (135 k-points, light settings) to 22 s (135 k-points, spin-polarised, light settings) on 4 vCPUs (AMD EPYC), summing to 72 s.", "Our DFT code, r²SCAN single point (14 atoms, 400 k-points): 14 s on 16 vCPUs (AMD EPYC).", "Our DFT code, r²SCAN relaxation, 2 runs (14 atoms): 11 s (144 k-points, 5 steps) and 19 s (400 k-points, 4 steps) on 16 vCPUs (AMD EPYC).", "Our DFT code, r²SCAN single point with band energies (14 atoms, 189 k-points, bands at 161 k-points): 18 s on 16 vCPUs (AMD EPYC).", "Together these used 22 vCPU-minutes."]}}